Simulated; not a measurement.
{"formula": "CeAgI6", "space_group": "P-1", "property": "electric field gradients and quadrupole couplings", "method": {"name": "r²SCAN+rVV10", "program": "dft", "known_error": "In our tests on 74 crystals, none a known magnet or with a U, 83 quadrupole couplings lay typically 10% from the measured ones, but small ones can be far off, and in four salts with nearly degenerate d orbitals Fe's Mössbauer splittings were mostly 1.6 to 3 times too large."}, "notes": ["The gradients are for atoms at rest. Vzz is the tensor's principal value of largest size. A coupling is the size of eQVzz/h, for the isotope's tabulated quadrupole moment Q (Stone, IAEA, INDC(NDS)-0833, 2021). A site's number counts its element's sites in the structure's order.", "Spin–orbit coupling is left out, which can move the gradients at and beside Ce and I. In our tests it moved some heavy elements' by next to nothing, and Bi's in Bi₂Se₃ by over half.", "The gradients are those of the magnetic state, whose order, uneven filling of the orbitals or slight distortion can give a site a gradient or an asymmetry that the structure's symmetry forbids. Where it makes a site's atoms differ, the largest is given. An NQR line leaves out the hyperfine field of that order, which would split it.", "The remaining notes are on the crystal's structure and ground state.", "r²SCAN leaves the 4f electron of trivalent Ce at the Fermi level, which can make an insulator a metal. A partly filled 4f shell has several states in r²SCAN, and a calculation can end in one that is up to 0.1 eV per atom above the lowest.", "Without a U, r²SCAN+rVV10 can turn an insulating oxide or halide with moments into a metal.", "r²SCAN+rVV10 can give a metal moments that are too large, or that the real one lacks, and can choose the wrong order."], "caution": "Some of these results are doubtful; see the notes after them.", "structure": {"cell": {"a": 7.181, "b": 7.184, "c": 7.213, "alpha": 62.05, "beta": 87.21, "gamma": 80.16}, "sites": [["Ag", "1a", 0, 0, 0], ["Ce", "1d", 0.5, 0, 0], ["I", "2i", 0.2076, 0.0253, 0.3082], ["I", "2i", 0.2462, 0.3385, 0.65], ["I", "2i", 0.2843, 0.6749, 0.9845]], "relaxed_in": "r²SCAN+rVV10", "starting_structure": "a calculated one from the Alexandria database"}, "values": {"sites": {"Ag": {"Vzz_1e21_V_per_m2": 3.35, "asymmetry": 0.12}, "Ce": {"Vzz_1e21_V_per_m2": null}, "I1": {"Vzz_1e21_V_per_m2": 38.7, "asymmetry": 0.61, "Vzz_axis": "towards a neighbouring Ag", "isotope": "127I", "quadrupole_coupling_size_MHz": 644, "highest_NQR_line_MHz": 182}, "I2": {"Vzz_1e21_V_per_m2": 8.86, "asymmetry": 0.77, "Vzz_axis": "at 33° to its shortest bond (to Ce)", "isotope": "127I", "quadrupole_coupling_size_MHz": 147, "highest_NQR_line_MHz": 40.5}, "I3": {"Vzz_1e21_V_per_m2": 48.5, "asymmetry": 0.51, "Vzz_axis": "towards a neighbouring Ag", "isotope": "127I", "quadrupole_coupling_size_MHz": 807, "highest_NQR_line_MHz": 231}}}, "ground_state": {"method": "r²SCAN+rVV10", "program": "dft", "energy_above_hull_meV_per_atom": 79, "magnetic_order": "antiferromagnetic"}, "notes_on_the_results": {"notes": ["In 10²¹ V/m², Vzz comes out as −6.62 (asymmetry 0.87) at Ce. That isn't given as a value, since the f shell may be partly filled, and this calculation can't be relied on for which of its orbitals are filled.", "By Löwdin's projections, I1's p orbital along the axis of Vzz holds 1.61 electrons, and the two across it 1.79 each on average; I2's p orbital along the axis of Vzz holds 1.69 electrons, and the two across it 1.78 each on average; I3's p orbital along the axis of Vzz holds 1.56 electrons, and the two across it 1.80 each on average. These counts move charge from anions to cations, so they compare only between sites with like neighbours, and to about 0.03 electron. In our tests such counts followed large changes of a gradient, but not always those of about 10%.", "At Ag, a coarser mesh of k-points may change the gradient by up to a quarter, or by 0.04 × 10²¹ V/m² where it is small.", "Where the asymmetry is near 1, Vzz's sign and axis say little.", "The remaining notes are on the crystal's structure and ground state.", "The crystal's relaxation began in space group C2/m with 8 atoms in the primitive cell, and didn't keep that symmetry.", "Against the structure on which the magnetic orders were first compared, the lowest one's relaxation strains the crystal by up to 7.2% and shifts atoms by up to 0.33 Å.", "Spin–orbit coupling takes the ground state's density of states at the Fermi level from 0.24 to 0.34 per eV per atom."]}, "run_times": {"this_property": ["r²SCAN+rVV10 single point with electric field gradients, 2 runs (16 atoms, spin-polarised): 12 min (168 k-points) and 27 min (324 k-points) on 16 vCPUs (Intel Xeon).", "r²SCAN+rVV10 single point (16 atoms, 150 k-points, spin-polarised): 6.7 min on 16 vCPUs (Intel Xeon).", "Together these used 12 vCPU-hours."]}}